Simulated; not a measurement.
{"formula": "CrN", "space_group": "Fm-3m", "property": "the electronic and static permittivities, Born charges and optical vibrations at Γ", "method": {"name": "the dielectric response, starting from the crystal as relaxed in PBE+U (U = 2.8 eV on Cr)", "program": "our DFT code", "run_in": "PBE+U", "as_run": ["Our DFT code calculated the response to a field and the vibrations at Γ by perturbation theory in PBE+U, for the relaxed crystal, in its magnetic order and averaged over that order's domains."], "by_quantity": ["birefringence: PBE+U, of the electrons alone, at long wavelengths; in size", "refractive index: PBE+U, of the electrons alone, at long wavelengths"], "in_general": "Perturbation theory gives the electronic permittivity and, except in most magnets, the Born charges. Where it can't take the ground state's functional, another stands in. Harmonic vibrations give the ions' part. Against measurements, r²SCAN's electronic permittivity was typically 5% off (HSE06's 2%), at worst 31% high or 66% low, and the top frequency 3%. Across 120 crystals, r²SCAN's static permittivity was typically 4% off below 20, and 21% above. Our DFT code gives the electrons' response and force constants. A repeat uses VASP. Our own scripts take slopes where runs give only forces or Berry phases, impose symmetry and sum rules, find the modes, and apply Gonze and Lee's formulas.", "caveats": ["In our tests r²SCAN's ε∞ was 7% above measurement in GaAs, but 29% in Cu₂O, whose band edge has d states."]}, "notes": ["Our DFT code calculated the response to a field and the vibrations at Γ by perturbation theory in PBE+U, for the relaxed crystal, in its magnetic order and averaged over that order's domains."], "caution": "Some of these results are doubtful; see the notes after them.", "structure": {"cell": {"a": 4.203}, "sites": [["Cr", "4a", 0, 0, 0], ["N", "4b", 0.5, 0.5, 0.5]], "relaxed_in": "PBE+U (U = 2.8 eV on Cr)", "starting_structure": "a measured one from the Crystallography Open Database"}, "values": {"electronic_permittivity": 18.87, "static_permittivity": 54.9, "refractive_index": 4.344, "birefringence": 0, "lowest_optical_vibration_at_Γ_in_cm⁻¹": 368, "highest_vibration_at_Γ_without_the_longitudinal_shift_in_cm⁻¹": 368, "highest_vibration_at_Γ_with_the_longitudinal_shift_in_cm⁻¹": 629}, "notes_on_the_results": {"notes": ["Electronic permittivity ε∞, with the ions held: 18.87. Well below the gap and above the vibrations, the mean gives a refractive index of 4.344. In PBE+U, whose gaps are usually too narrow, the least direct gap is only 0.88 eV, so the index and the figures that follow from it may be too large. In our tests r²SCAN's ε∞ was 7% above measurement in GaAs, but 29% in Cu₂O, whose band edge has d states.", "Born charges in e, as means over directions: Cr +4.51, N −4.51.", "Static permittivity, with the ions free and the cell held: 54.9. The ions' part comes from the vibration at 368 cm⁻¹, whose kinetic energy is 79% N and 21% Cr.", "Optical vibrations at Γ, without the longitudinal shift, in cm⁻¹: 368* (×3). Those marked * are infrared-active. With the field that a long polar wave brings, the highest frequency in any direction is 629 cm⁻¹."], "on_the_method": {"caveats": ["In PBE+U, whose gaps are usually too narrow, the least direct gap is only 0.88 eV, so the index and the figures that follow from it may be too large."]}}, "run_times": {"this_calculation": ["Our DFT code, PBE+U DFPT Γ-point phonons, permittivity and Born charges with their ground state (4 atoms, 700 k-points, 14×14×14 non-uniform k-mesh for the field's response in a reduced basis, spin-polarised): 2.0 min on 16 vCPUs (Intel Xeon)."]}}